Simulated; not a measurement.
{"material": "amorphous Hf₄₄La₃₇Al₁₉ oxide", "family": "amorphous high-κ oxides", "design": {"base": "Hf", "second": "Al", "second_percent": 19, "third": "La", "third_percent": 37, "fourth": null, "fourth_percent": 0, "nitrogen": 0}, "nominal_atomic_percent": {"Al": 6.99, "Hf": 16.18, "La": 13.6, "O": 63.24}, "method": "One cell of this glass, which learned potentials quenched from the melt and DFT then relaxed. One cell's values scatter about the glass's. Springs kept the hot anions from pairing. So fast a quench leaves more disorder than a real glass has, and the composition may really crystallise or unmix. VASP then calculated the cells in r²SCAN+rVV10 at one k-point, without spin. A cell counts as relaxed if no force is over 0.15 eV/Å. A learned potential proposes how the ions follow a strain or a field, and directions in which it slides are pinned. That can leave one cell's modulus a fifth too high. The moduli are Voigt's averages, an upper bound. Neighbours are counted within 1.32 times the cation's usual distance to its three nearest anions, and their means are over the cations. The mean bond length averages each kind of bond's median. The formation energy is from the elements' crystals and molecules, whose runs had their own cutoff and k-meshes, with no correction. The electrons' responses are plain r²SCAN's. The spectrum is of independent electrons on a finer mesh, with the empty bands raised by HSE06's shift. Tauc's line is fitted where α is 30,000 to 200,000 per cm, and no gap is given where it ends well below the cells' lowest transitions. The index is at 633 nm, from ε∞ in a finite field, with that spectrum's dispersion.", "check_against_measurements": {"summary": "Against measurements on dense films and bulk glasses of oxides and oxynitrides, this method's mean error, and its root-mean-square error in a change, were: density 1% low and 5% (45 cases); Young's modulus 18% low and 21% (29 cases); index 1% high and 3% (34 cases); dielectric constant κ 3% low and 37% (76 cases); Tauc gap 13% low and 23% (31 cases, and 1 with no value). Over amorphous materials of all sorts, they were 1% high and 2% for 50 bond lengths, and 1% high and 13% for 53 coordination numbers. No formation energy or thermal conductivity was compared.", "properties": {"density": {"bar": "met", "least_change_taken_as_resolved": "12%"}, "Young's modulus": {"bar": "missed, with an error in a change of 21% (23% among films), against a bar of 11% and 64% for predicting no change", "least_change_taken_as_resolved": "26%"}, "refractive index": {"bar": "missed, with an error in a change of 4.1% among films, against a bar of 3.5% and 19% for predicting no change", "least_change_taken_as_resolved": "7%"}, "dielectric constant κ": {"bar": "missed, with an error in a change of 37% (45% among films), against a bar of 15% and 90% for predicting no change", "least_change_taken_as_resolved": "57%"}, "Tauc gap": {"bar": "missed, with an error in a change of 23%, against a bar of 9% and 39% for predicting no change", "least_change_taken_as_resolved": "26%"}, "mean bond length": {"bar": "missed, with an error in a change of 2.7% among films, against a bar of 2% and 22% for predicting no change", "least_change_taken_as_resolved": "4%"}, "mean coordination number": {"bar": "missed, with an error in a change of 13% (15% among films), against a bar of 10% and 69% for predicting no change", "least_change_taken_as_resolved": "17%"}}}, "known_limit": "In the comparison with measurements, five of nine films with much La or Zr had a calculated κ of 1.6 to 1.8 times the measured one, though two of LaLuO₃ had a third too little. So a rise in κ that comes from adding either may not be real.", "atoms_in_the_cell": {"Al": 7, "Hf": 16, "La": 13, "O": 62}, "density_g_per_cm3": 7.01, "youngs_modulus_gpa": 97.858, "mean_coordination": 6.028, "mean_bond_length_angstrom": 2.22, "formation_energy_ev_per_atom": -3.646, "static_dielectric_constant": 17.918, "refractive_index": 1.981, "tauc_gap_ev": 5.581, "bulk_modulus_gpa": 95.56, "shear_modulus_gpa": 36.807, "electronic_dielectric_constant": 3.821, "hse06_gap_between_levels_at_gamma_ev": 5.381, "failures": [], "structure_from_the_learned_potential": {"cubic_cell_side_angstrom": 11.151, "positions_angstrom": {"Al": [[8.57, 3.445, 5.348], [4.662, 7.024, 5.0], [3.771, 1.151, 7.613], [2.166, 4.04, 7.414], [10.234, 5.322, 0.243], [9.379, 4.888, 3.192], [1.661, 10.079, 3.082]], "Hf": [[7.834, 1.288, 9.94], [2.315, 7.259, 6.633], [1.236, 6.792, 3.541], [0.295, 8.446, 0.244], [4.147, 3.197, 5.301], [6.732, 8.834, 3.706], [6.351, 5.023, 3.645], [8.696, 7.027, 9.148], [10.375, 11.071, 1.191], [6.824, 8.917, 11.078], [0.986, 10.533, 6.529], [7.03, 1.789, 7.114], [9.82, 4.161, 8.226], [9.136, 2.645, 1.718], [9.832, 10.126, 8.694], [4.315, 2.917, 9.892]], "La": [[0.749, 1.902, 9.962], [9.473, 7.125, 5.715], [9.155, 10.997, 4.518], [3.93, 7.908, 1.676], [5.999, 5.489, 7.659], [0.647, 2.592, 4.919], [3.49, 3.789, 2.044], [5.161, 0.377, 1.367], [6.79, 5.076, 0.1], [2.042, 5.69, 10.28], [4.245, 10.708, 4.836], [6.292, 9.26, 7.674], [2.835, 9.914, 9.575]], "O": [[8.7, 2.453, 8.412], [7.599, 7.25, 7.37], [7.098, 3.721, 6.527], [10.028, 3.853, 6.242], [3.252, 10.511, 2.432], [7.833, 0.079, 8.054], [7.979, 2.801, 0.092], [8.839, 6.319, 11.084], [8.244, 5.086, 4.615], [0.651, 7.316, 5.54], [9.652, 0.395, 10.247], [2.969, 2.348, 3.892], [2.013, 8.953, 7.558], [8.095, 1.69, 5.435], [6.563, 8.208, 1.744], [4.457, 7.487, 6.719], [6.499, 7.236, 10.01], [0.957, 10.423, 0.145], [1.351, 8.435, 2.402], [3.701, 3.146, 7.696], [0.743, 3.274, 8.023], [2.391, 7.951, 10.836], [4.407, 10.627, 7.804], [2.916, 6.763, 4.702], [10.083, 6.186, 7.935], [2.284, 4.076, 5.684], [9.599, 3.121, 3.756], [6.42, 9.814, 5.55], [2.537, 3.488, 10.864], [9.782, 9.183, 1.022], [10.151, 9.599, 6.773], [5.003, 2.64, 0.585], [8.8, 0.737, 2.236], [10.232, 4.409, 1.685], [1.956, 9.878, 4.821], [0.354, 6.465, 0.444], [2.375, 5.806, 2.184], [4.803, 4.849, 9.744], [6.023, 2.033, 9.009], [4.592, 8.499, 3.889], [2.427, 0.884, 6.481], [0.179, 10.996, 2.957], [5.209, 5.572, 2.053], [8.168, 9.046, 9.433], [3.172, 1.217, 9.387], [10.621, 8.426, 9.545], [0.554, 11.043, 8.508], [7.962, 5.046, 8.973], [7.798, 4.469, 2.255], [5.085, 1.577, 6.255], [4.85, 9.417, 11.092], [10.944, 0.725, 5.644], [4.911, 5.125, 5.339], [10.523, 6.114, 3.656], [10.781, 4.296, 10.08], [6.39, 6.927, 4.46], [5.396, 3.251, 3.674], [6.12, 10.737, 3.16], [8.668, 8.756, 4.157], [10.832, 1.941, 0.932], [6.95, 10.995, 11.053], [2.278, 5.731, 7.933]]}}, "structure_relaxed_by_dft": {"cubic_cell_side_angstrom": 11.144, "positions_angstrom": {"Al": [[8.55, 3.442, 5.342], [4.678, 7.02, 5.019], [3.774, 1.163, 7.609], [2.164, 4.067, 7.429], [10.26, 5.268, 0.215], [9.386, 4.87, 3.184], [1.642, 10.06, 3.077]], "Hf": [[7.819, 1.3, 9.918], [2.322, 7.254, 6.634], [1.255, 6.775, 3.556], [0.28, 8.411, 0.22], [4.148, 3.227, 5.321], [6.721, 8.854, 3.732], [6.356, 5.04, 3.635], [8.695, 7.02, 9.149], [10.34, 11.046, 1.164], [6.813, 8.912, 11.059], [0.973, 10.529, 6.527], [7.025, 1.776, 7.096], [9.802, 4.156, 8.215], [9.118, 2.636, 1.725], [9.798, 10.127, 8.668], [4.305, 2.895, 9.894]], "La": [[0.723, 1.905, 9.946], [9.468, 7.105, 5.707], [9.167, 11.005, 4.496], [3.933, 7.965, 1.713], [5.99, 5.501, 7.683], [0.638, 2.641, 4.98], [3.515, 3.778, 2.062], [5.188, 0.367, 1.37], [6.789, 5.048, 0.097], [2.196, 5.708, 10.328], [4.226, 10.728, 4.857], [6.274, 9.243, 7.679], [2.8, 9.924, 9.559]], "O": [[8.681, 2.441, 8.385], [7.605, 7.247, 7.361], [7.088, 3.716, 6.523], [10.005, 3.878, 6.228], [3.243, 10.474, 2.414], [7.844, 0.067, 8.043], [7.97, 2.791, 0.086], [8.862, 6.276, 11.066], [8.24, 5.083, 4.601], [0.664, 7.316, 5.534], [9.628, 0.385, 10.228], [2.961, 2.372, 3.919], [2.031, 8.96, 7.539], [8.083, 1.69, 5.419], [6.521, 8.275, 1.757], [4.468, 7.486, 6.742], [6.502, 7.21, 9.992], [0.927, 10.399, 0.127], [1.335, 8.412, 2.405], [3.694, 3.162, 7.707], [0.733, 3.267, 7.969], [2.391, 7.978, 10.835], [4.416, 10.633, 7.788], [2.939, 6.773, 4.704], [10.076, 6.173, 7.94], [2.297, 4.14, 5.7], [9.588, 3.103, 3.76], [6.423, 9.833, 5.565], [2.544, 3.457, 10.873], [9.749, 9.145, 0.994], [10.152, 9.58, 6.75], [5.03, 2.626, 0.587], [8.771, 0.724, 2.215], [10.238, 4.39, 1.68], [1.946, 9.876, 4.813], [0.383, 6.422, 0.357], [2.398, 5.804, 2.177], [4.77, 4.846, 9.769], [6.003, 2.021, 8.991], [4.602, 8.514, 3.932], [2.424, 0.877, 6.491], [0.151, 10.955, 2.935], [5.225, 5.586, 2.031], [8.155, 9.035, 9.427], [3.168, 1.216, 9.378], [10.583, 8.42, 9.524], [0.533, 11.034, 8.499], [7.947, 5.031, 8.953], [7.799, 4.454, 2.25], [5.069, 1.597, 6.254], [4.841, 9.403, 11.033], [10.941, 0.74, 5.642], [4.929, 5.151, 5.339], [10.556, 6.055, 3.669], [10.723, 4.189, 10.062], [6.399, 6.935, 4.452], [5.394, 3.275, 3.69], [6.11, 10.763, 3.193], [8.66, 8.757, 4.169], [10.806, 1.917, 0.922], [6.945, 10.984, 11.031], [2.273, 5.748, 7.97]]}}, "run_times": ["melt and quench on the learned potential PET-MAD-S 1.6 (with VASP's single points, to correct its pressure), 6 runs (98 to 103 atoms): 3,950 to 6,711 s each on 4 vCPUs (AMD EPYC, Intel Xeon).", "r²SCAN+rVV10 relaxation in VASP, 6 runs (98 to 103 atoms): 495 to 1,494 s each on 16 vCPUs (AMD EPYC, Intel Xeon).", "r²SCAN response to a field in VASP, 4 runs (98 atoms): 2,102 to 3,294 s each on 16 vCPUs (AMD EPYC).", "r²SCAN+rVV10 force constants in VASP, 4 runs (98 atoms): 948 to 1,535 s each on 16 vCPUs (AMD EPYC, Intel Xeon).", "r²SCAN+rVV10 elastic constants in VASP, 6 runs (98 to 103 atoms): 1,423 to 3,189 s each on 16 vCPUs (AMD EPYC, Intel Xeon).", "HSE06 levels in VASP, 4 runs (98 atoms): 256 to 419 s each on 16 vCPUs (AMD EPYC, Intel Xeon).", "r²SCAN optical spectrum in VASP, 4 runs (98 atoms): 607 to 1,247 s each on 16 vCPUs (AMD EPYC, Intel Xeon)."]}